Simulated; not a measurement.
{"formula": "Ti3InN", "space_group": "Cmmm", "property": "surface energy and work function", "of": {"face": "(1 0 0)", "terminations": ["TiIn, with Ti at 1.80 Å beneath it as cut", "Ti, with N at 0.31 Å beneath it as cut"]}, "method": {"name": "r²SCAN on a slab", "program": "dft", "known_error": "In our r²SCAN tests on four faces of Fe and Ni, work functions were 0.25 to 1.0 eV too low, and Fe's mean surface energy matched measurement; other magnets' are untested."}, "notes": ["The slab was started in the crystal's magnetic order, and no other was tried at the face.", "The surface stress is rough: in our test on one face of a metal, it went from 0.8 to 1.9 N/m with the mesh and the thickness.", "The cut breaks 22.1 Ti–Ti (2.88 to 3.03 Å), 16.6 Ti–In (2.87 to 2.92 Å) and 5.5 Ti–N (2.14 Å) bonds per nm², for the two new faces together.", "The slab's two sides differ, so its energy and stress are their means, and any pair of numbers is in the order of the terminations.", "The slab is bare and stoichiometric. A learned potential (PET-OMat) chose its cut and starting positions, from which r²SCAN relaxed it, with its middle held. A reconstruction may have been missed, and no other thickness was tried."], "caution": "The crystal's structure or ground state is in some doubt; see the notes after the results.", "structure": {"cell": {"a": 8.454, "b": 11.688, "c": 3.09}, "sites": [["Ti", "4i", 0, 0.2788, 0], ["Ti", "8q", 0.2129, 0.139, 0.5], ["In", "2a", 0, 0, 0], ["In", "2c", 0.5, 0, 0.5], ["N", "4e", 0.25, 0.25, 0]], "relaxed_in": "r²SCAN", "starting_structure": "a calculated one from the Alexandria database", "slab": {"atoms": 30, "thickness_A": 12.7, "surface_cell": {"a": 3.09, "b": 11.69, "gamma": 90.0}}}, "values": {"mean_surface_energy_J_per_m2": 1.79, "work_function_eV": [3.91, 3.81], "mean_tensile_surface_stress_averaged_over_directions_N_per_m": 2.4, "outer_atoms_move_out_from_slab_middle_A": [{"Ti": -0.14, "In": 0.16}, {"Ti": -0.08}]}, "ground_state": {"method": "r²SCAN", "program": "dft", "energy_above_hull_meV_per_atom": 37, "magnetic_order": "ferromagnetic", "kind_of_order_is_decided_in_this_method": false}, "notes_on_the_results": {"notes": ["The remaining notes are on the crystal's structure and ground state.", "The crystal lies 37 meV per atom above another structure of this formula, one from OQMD in space group Cmcm.", "DFT often gives a metal weak moments that the real one lacks, so this one's may not be real."]}, "run_times": {"this_property": ["The learned potential PET-OMat, first guess at the structure, which DFT may not use (10 atoms): 11 s on 4 vCPUs (AMD EPYC).", "The learned potential PET-OMat, screening and relaxations of candidate slabs, 3 runs (at most 96 atoms): from 57 s (1 face) to 3.1 min (12 faces) on 16 vCPUs (AMD EPYC), summing to 5.1 min.", "r²SCAN relaxation in a fixed cell, 4 runs (spin-polarised, cell with vacuum): from 91 s (30 atoms, 48 k-points, 6 steps) to 9.9 min (20 atoms, 60 k-points, 5 steps) on 16 vCPUs, summing to 18 min.", "r²SCAN single point, 12 runs (spin-polarised): from 70 s (10 atoms, 1,512 k-points) to 7.5 min (20 atoms, 864 k-points) on 16 vCPUs, summing to 34 min.", "Together these used 15 vCPU-hours.", "These runs were for 4 cuts of its faces together."]}}